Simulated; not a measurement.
{"formula": "La3Au2Zn4", "space_group": "C2/m", "property": "relaxed structure and formation energy", "method": {"name": "r²SCAN", "program": "our DFT code", "known_error": "On alloys and other crystals with few anions or none in our tests, it missed measured formation enthalpies by 0.05 eV per atom and volumes by 1.5% on average. Its competing phases and elements may have used any of our builds. Put on one zero, their energies agreed within 0.13 meV per atom in nine of ten, but about one magnetic run in fifty ended in another state."}, "notes": ["A learned potential took the relaxation's first steps, and DFT finished it. No distortion of lower symmetry was looked for, except any that an order of spins or orbitals brings, so the crystal may be unstable against one.", "The values with spin–orbit coupling rest on a further run, with no atom moved. All the others leave it out. In our tests on six compounds, our DFT code and VASP differed by 0.01 eV per atom on average in the coupling's effect on the formation energy.", "The hull is built from a list of measured and predicted phases of these elements, in the same method. Most of those were relaxed by a learned potential and then loosely by DFT, which in a few left the potential's cell as it was.", "In our tests the cohesive energies of 22 transition metals missed by 0.4 eV per atom on average, and a compound carries its elements' errors in proportion.", "The states at the Fermi level are averaged over about 0.1 eV.", "A label such as La1 counts that element's sites, in the structure's order.", "The formation energy is relative to double hcp La, fcc Au and hcp Zn.", "Our list of phases has no other structure of this formula, so none was compared."], "values": {"formation_energy_eV_per_atom": -0.604, "energy_above_hull_meV_per_atom": 13, "cohesive_energy_eV_per_atom": 3.33, "band_gap_eV": 0.0, "states_at_fermi_level_per_eV_per_atom": 0.71, "unenhanced_sommerfeld_coefficient_mJ_per_K2_per_mol_of_atoms": 1.68, "density_g_per_cm3": 8.57, "volume_Å3_per_atom": 23.08, "magnetic_order": "none", "formation_energy_with_spin_orbit_eV_per_atom": -0.621, "band_gap_with_spin_orbit_eV": 0.0, "states_at_fermi_level_with_spin_orbit_per_eV_per_atom": 0.71, "dimensions_of_bonding": 3, "is_polar": false, "nearest_neighbours_Å": {"Zn–Zn": 2.59, "Au–Zn": 2.68, "La–Zn": 3.21}, "neighbours": {"La1": "8 Zn (2 at 3.21, 2 at 3.24 and 4 at 3.29 Å), 4 Au at 3.23 Å and 2 La at 3.74 Å", "La2": "8 Zn (2 at 3.21, 2 at 3.27 and 4 at 3.30 Å), 4 Au (3 at 3.25 and 1 at 3.31 Å) and 2 La at 3.74 and 3.82 Å", "Au": "3 Zn (2 at 2.68 and 1 at 2.71 Å) and 6 La (2 at 3.23, 3 at 3.25 and 1 at 3.31 Å)", "Zn1": "1 Zn at 2.59 Å, 2 Au at 2.68 Å and 6 La (2 at 3.21, 1 at 3.24 and 3 at 3.30 Å)", "Zn2": "2 Zn at 2.62 Å, 1 Au at 2.71 Å and 6 La at 3.21 to 3.30 Å"}, "lowest_mixture_of_other_formulas": [{"formula": "LaAuZn", "space_group": "Pnma", "share_of_atoms": 0.667, "formation_energy_eV_per_atom": -0.725, "structure_is_by_analogy": true}, {"formula": "LaZn2", "space_group": "Imma", "share_of_atoms": 0.333, "formation_energy_eV_per_atom": -0.4, "structure_is_from": "the Materials Project"}], "energy_above_that_mixture_meV_per_atom": 13}, "structure": {"cell": {"a": 10.989, "b": 4.595, "c": 8.845, "beta": 111.56}, "sites": [["La", "2a", 0, 0, 0], ["La", "4i", 0.3281, 0, 0.3373], ["Au", "4i", 0.3938, 0, 0.7268], ["Zn", "4i", 0.0429, 0, 0.3821], ["Zn", "4i", 0.2728, 0, 0.9444]], "relaxed_in": "r²SCAN", "before_relaxation": {"source": "a calculated one from the Alexandria database", "space_group": "C2/m", "cell": {"a": 10.986, "b": 4.667, "c": 8.892, "beta": 113.06}, "sites": [["La", "2a", 0, 0, 0], ["La", "4i", 0.3285, 0, 0.3366], ["Au", "4i", 0.3932, 0, 0.726], ["Zn", "4i", 0.0435, 0, 0.3822], ["Zn", "4i", 0.2721, 0, 0.9432]]}}, "notes_on_the_results": {"notes": ["The relaxed crystal is itself among the listed phases, one from Alexandria.", "No lower state came from starting with parallel or opposed spins. The first, coarse run had moments, which died in the relaxation."]}, "run_times": {"relaxation_and_ground_state": ["The learned potential PET-MAD, first guess at the structure, which DFT may not use (9 atoms): 12 s on 4 vCPUs (AMD EPYC).", "Our DFT code, r²SCAN single point, 3 runs (9 atoms): from 14 s to 26 s (both of those: 192 k-points, light settings) on 4 vCPUs, summing to 62 s.", "Our DFT code, r²SCAN single point, 9 runs: from 10 s (9 atoms, 192 k-points, spin-polarised, light settings) to 31 s (18 atoms, 96 k-points, spin-polarised, light settings) on 16 vCPUs (AMD EPYC), summing to 2.5 min.", "Our DFT code, r²SCAN relaxation, 2 runs (9 atoms, 192 k-points, spin-polarised): 21 s (5 steps) and 32 s (6 steps) on 16 vCPUs (AMD EPYC).", "Our DFT code, r²SCAN single point with band energies (9 atoms, 240 k-points, bands at 298 k-points): 15 s on 16 vCPUs (AMD EPYC).", "Our DFT code, r²SCAN single point with density of states (9 atoms, 98 k-points, 784-point k-mesh for the density of states): 11 s on 16 vCPUs (AMD EPYC).", "Our DFT code, r²SCAN+SOC single point with density of states (9 atoms, 98 k-points, 784-point k-mesh for the density of states): 41 s on 16 vCPUs (AMD EPYC).", "Together these used 77 vCPU-minutes."]}}